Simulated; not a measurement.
{"formula": "LaAlO3", "space_group": "R-3c", "property": "the elastic constants, and the bulk, shear and Young's moduli", "method": {"name": "small strains, starting from the crystal as relaxed in rev-vdW-DF2", "program": "VASP 6.6.1", "run_in": "rev-vdW-DF2", "as_run": ["VASP strained the relaxed crystal, in rev-vdW-DF2."], "in_general": "The cell is strained slightly along each independent direction, its atoms are relaxed, and the elastic constants are read from the stresses, in the ground state's own method and magnetic order. The moduli are Hill's means for a dense polycrystal at 0 K. They say how a perfect crystal gives at first, and nothing of when it yields or breaks. Our DFT code, VASP or ABINIT gives the forces and stresses, and our own scripts fit the constants to them. Outside our DFT code they also relax the atoms, and they correct VASP's stress for its cutoff."}, "notes": ["VASP strained the relaxed crystal, in rev-vdW-DF2."], "values": {"bulk_modulus_in_GPa": 190, "shear_modulus_in_GPa": 97, "Young's_modulus_in_GPa": 250}, "structure": {"cell": {"a": 5.381, "c": 13.123}, "sites": [["La", "6a", 0, 0, 0.25], ["Al", "6b", 0, 0, 0], ["O", "18e", 0.4658, 0, 0.25]], "relaxed_in": "rev-vdW-DF2", "starting_structure": "a measured one from the Crystallography Open Database"}, "notes_on_the_results": {"notes": ["Elastic constants in GPa (atoms relaxed under strains of about 1%, x along a and y in the plane of a and b): C₁₁ = 328, C₁₂ = 139, C₁₃ = 99.4, C₃₃ = 382, C₄₄ = 114, C₁₄ = 53.6.", "A polycrystal, by Hill's mean: bulk modulus 190 GPa, shear modulus 97.5 GPa, Young's modulus 250 GPa, Poisson's ratio 0.28."]}, "run_times": {"this_calculation": ["The learned potential PET-OMat, finite-difference Hessian to precondition DFT's relaxation, 5 runs (10 atoms): 11 to 12 s each on 4 vCPUs (AMD EPYC), summing to 57 s.", "VASP, rev-vdW-DF2 relaxation in a fixed cell for the elastic constants, 5 runs (10 atoms, 6×6×6 k-mesh): from 2.3 min (2 steps) to 20 min (12 steps) on 16 vCPUs (AMD EPYC), summing to 43 min.", "Together these used 12 vCPU-hours."]}}